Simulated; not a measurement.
{"formula": "Sr3Pd2", "space_group": "P4/mbm", "property": "Bader charges", "method": {"name": "r²SCAN, with Bader's analysis of the density", "program": "our DFT code", "known_error": "In our tests on over 100 crystals, our DFT code's and VASP's mean charges of an element differed by 0.01 e in the median, and by about 0.3 e at most, in perchlorates, where our DFT code's match a calculation with all the electrons."}, "notes": ["Sites are numbered by element in the order of the structure's list, and are given only where an element's atoms differ by 0.05 e or more.", "A Bader charge is not an oxidation state: in a salt it's usually smaller, and in an alloy it also counts how the atoms share the space.", "Our own script averages the atoms' charges, and gives any maximum of the density on a bond between two like atoms of a non-metal or metalloid to those atoms.", "Electrons between the atoms, as in an electride, count as an atom's unless the density has a maximum there."], "caution": "The crystal's structure or ground state is in some doubt; see the notes after the results.", "structure": {"cell": {"a": 8.182, "c": 4.497}, "sites": [["Sr", "2a", 0, 0, 0], ["Sr", "4h", 0.1612, 0.6612, 0.5], ["Pd", "4g", 0.3782, 0.8782, 0]], "relaxed_in": "r²SCAN", "starting_structure": "a calculated one from the Alexandria database"}, "values": {"mean_charges_e": {"Sr": 1.08, "Pd": -1.62}, "charges_of_unlike_sites_e": {"Sr1": 0.77, "Sr2": 1.24}, "mean_basin_volumes_Å3": {"Sr": 24.8, "Pd": 38.0}}, "ground_state": {"method": "r²SCAN", "program": "our DFT code", "energy_above_hull_meV_per_atom": 41, "magnetic_order": "none"}, "notes_on_the_results": {"notes": ["The remaining notes are on the crystal's structure and ground state.", "The crystal lies 41 meV per atom above another structure of this formula, one built by analogy with a form of Sr₃Pt₂, in space group R-3."]}, "run_times": {"this_property": ["Our DFT code, r²SCAN single point with Bader charges (10 atoms, 300 k-points): 27 s on 4 vCPUs (Intel Xeon)."]}}